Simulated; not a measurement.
{"formula": "La2RhAu3", "space_group": "Pmm2", "property": "Mössbauer parameters", "of": {"nucleus": "197Au"}, "method": {"name": "r²SCAN", "program": "dft", "known_error": "Those of linear gold(I) were 11 to 38% too small, and those of square-planar gold(III) up to 1.9 mm/s off, most of all where the measured one is near zero."}, "notes": ["Spin–orbit coupling is left out, which can move the gradients at and beside Au. In our tests it moved some heavy elements' by next to nothing, and Bi's in Bi₂Se₃ by over half.", "Where the asymmetry is near 1, the signs and Vzz's axis say little.", "The line was fitted to shifts from −1.47 to +2.45 mm/s, so one outside that range may be further off."], "structure": {"cell": {"a": 3.876, "b": 5.009, "c": 7.487}, "sites": [["La", "1a", 0, 0, 0], ["La", "1b", 0, 0.5, 0.4739], ["Rh", "1c", 0.5, 0, 0.2638], ["Au", "1c", 0.5, 0, 0.6308], ["Au", "1d", 0.5, 0.5, 0.1623], ["Au", "1d", 0.5, 0.5, 0.799]], "relaxed_in": "r²SCAN", "starting_structure": "a calculated one from the Alexandria database"}, "values": {"sites": {"Au1": {"isomer_shift_mm_per_s": null, "quadrupole_splitting_mm_per_s": 3.02, "Vzz_1e21_V_per_m2": 27.8, "asymmetry": 0.4, "Vzz_axis": "along a"}, "Au2": {"isomer_shift_mm_per_s": null, "quadrupole_splitting_mm_per_s": -4.27, "Vzz_1e21_V_per_m2": -37.5, "asymmetry": 0.67, "Vzz_axis": "along b"}, "Au3": {"isomer_shift_mm_per_s": null, "quadrupole_splitting_mm_per_s": 2.94, "Vzz_1e21_V_per_m2": 24.0, "asymmetry": 0.99}}}, "ground_state": {"method": "r²SCAN", "program": "dft", "energy_above_hull_meV_per_atom": 56, "magnetic_order": "none"}, "notes_on_the_results": {"notes": ["The parameters are for atoms at rest. Velocities are for the γ ray of 77.3 keV. The splitting has the sign of eQVzz, for the ground level's tabulated quadrupole moment Q of +547 mb (Stone, IAEA, INDC(NDS)-0833, 2021). A site's number counts its element's sites in the structure's order.", "At Au1 the isomer shift comes out as +5.07 mm/s.", "At Au2 the isomer shift comes out as +6.40 mm/s.", "At Au3 the isomer shift comes out as +5.52 mm/s.", "At Au3 the asymmetry is so near 1 that the quadrupole splitting and Vzz have no sign.", "By Löwdin's projections in the DFT code, Au1's d orbitals hold 9.68 electrons, and dxy + dx²−y² − (dxz + dyz)/2 − dz² is −0.03, with z along the axis of Vzz; Au2's d orbitals hold 9.60 electrons, and dxy + dx²−y² − (dxz + dyz)/2 − dz² is +0.02, with z along the axis of Vzz; Au3's d orbitals hold 9.68 electrons, and dxy + dx²−y² − (dxz + dyz)/2 − dz² is −0.01, with z along the axis of Vzz. These counts move charge from anions to cations, so they compare only between sites with like neighbours, and to about 0.03 electron. A positive imbalance makes Vzz more positive, but uneven p orbitals, which aren't counted, often outweigh it.", "The isomer shift is against a source in Pt, from the density at the nucleus by a straight line that is fitted to the measured shifts of 12 sites. It misses those by nearly a fifth of their range, so the shift isn't given as a value."]}, "run_times": {"this_property": ["r²SCAN single point with electric field gradients (6 atoms, 2,640 k-points): 3.9 min on 4 vCPUs (Intel Xeon).", "r²SCAN single point with electric field gradients on a coarser k-mesh as a check (6 atoms, 1,296 k-points): 98 s on 4 vCPUs (Intel Xeon).", "r²SCAN single point (6 atoms, 600 k-points): 47 s on 4 vCPUs (AMD EPYC).", "Together these used 25 vCPU-minutes."]}}